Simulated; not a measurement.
{"formula": "InF3", "space_group": "R-3c", "property": "band gap under pressure", "method": {"name": "r²SCAN, from cells of slightly less and more volume with the shape and atoms relaxed, at 0 K", "program": "dft", "known_error": "In our tests of r²SCAN on nine mostly stiff crystals without moments, the gap's dE/d ln V was on average 1.0 eV from the measured one and its dE/dP 7 meV per GPa, though a soft crystal's error per GPa can be many times that."}, "notes": ["The remaining notes are on the crystal's structure and ground state.", "The gap of a halide in r²SCAN is typically 25 to 35% too narrow, by our tests."], "caution": "Some of these results are doubtful; see the notes after them.", "structure": {"cell": {"a": 5.294, "c": 14.604}, "sites": [["In", "6b", 0, 0, 0], ["F", "18e", 0.3667, 0, 0.25]], "relaxed_in": "r²SCAN", "starting_structure": "a measured one from the Crystallography Open Database"}, "values": {"gap_slope_with_pressure_meV_per_GPa": 42.7, "gap_slope_with_log_volume_eV": -0.67, "least_direct_gap_slope_with_log_volume_eV": -0.26, "hydrostatic_bulk_modulus_GPa": 15.6}, "ground_state": {"method": "r²SCAN", "program": "dft", "energy_above_hull_meV_per_atom": 0, "band_gap_eV": 5.13, "magnetic_order": "none"}, "notes_on_the_results": {"notes": ["With 2% less and more volume (steps of 0.02 in ln V), and the shape and atoms relaxed, the pressure changes by +0.35 and −0.28 GPa, which is a bulk modulus of 15.6 GPa. Each 1% of volume changes a by 0.58% and c by −0.16%.", "The r²SCAN gap changes by +14 meV when squeezed and by −13 meV when stretched, so dE/d ln V is −0.67 eV and dE/dP is 42.7 meV per GPa.", "The least direct gap changes by +2 meV when squeezed and by −8 meV when stretched, so its dE/d ln V is −0.26 eV and its dE/dP is 16.8 meV per GPa. The two sides differ, so that slope is rough.", "A slope of under 1 eV in the volume is within the method's error, so even its sign is unsure."]}, "run_times": {"this_property": ["r²SCAN relaxation in a fixed cell, 5 runs (8 atoms, 7×7×7 k-mesh): from 9 s to 16 s (both of those: 3 steps) on 4 vCPUs (AMD EPYC), summing to 56 s.", "r²SCAN single point with band energies, 3 runs (8 atoms, 108 k-points, bands at 40 k-points): 6 to 7 s each on 4 vCPUs (AMD EPYC), summing to 19 s.", "Together these used 5.0 vCPU-minutes."]}}